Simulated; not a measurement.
{"formula": "C10H6F4O4", "space_group": "P2_1/c", "property": "spin–orbit splittings at the band edges", "method": {"name": "r²SCAN with spin–orbit coupling", "program": "dft", "known_error": "In our tests on 11 semiconductors with no atom heavier than tellurium, r²SCAN's split-off energies were typically 5% under the measured ones (in Carrier and Wei, arXiv:cond-mat/0403409), while its gaps are usually too narrow, and its spin splittings have had only one test against measurement (Sakano et al., arXiv:1205.3005)."}, "notes": ["The bands, and so the gap, were made self-consistent with spin–orbit coupling, with no atom moved.", "The crystal has an inversion, which with time reversal keeps every level twofold, so no band's spins are split.", "Coordinates of k are in the reciprocal axes of the conventional cell.", "The remaining notes are on the crystal's structure and ground state.", "In a crystal of molecules, the gap in r²SCAN+rVV10 was typically 35 to 45% narrower than by G₀W₀ in our tests."], "structure": {"cell": {"a": 6.25, "b": 4.607, "c": 17.189, "beta": 107.52}, "sites": [["C", "4e", 0.024, 0.2037, 0.4412], ["C", "4e", 0.0417, 0.0839, 0.878], ["C", "4e", 0.1815, 0.5715, 0.0654], ["C", "4e", 0.205, 0.1275, 0.5082], ["C", "4e", 0.2728, 0.597, 0.304], ["H", "4e", 0.1607, -0.0336, 0.7448], ["H", "4e", 0.2405, 0.8196, 0.3186], ["H", "4e", 0.4469, 0.5699, 0.306], ["O", "4e", 0.1094, 0.0778, 0.1574], ["O", "4e", 0.2401, 0.0991, 0.8652], ["F", "4e", 0.3578, 0.6184, 0.1301], ["F", "4e", 0.4029, 0.2423, 0.0223]], "relaxed_in": "r²SCAN+rVV10", "starting_structure": "a measured one from the Crystallography Open Database"}, "values": {"r²SCAN_gap_without_the_coupling_eV": 3.15, "r²SCAN_gap_with_the_coupling_eV": 3.15, "valence_top_at": "Γ", "conduction_bottom_at": "near k = (0, 0.46, 0)", "valence_spin_splitting_meV": 0, "valence_spin_splitting_coefficient_α_eV_Å": 0, "conduction_spin_splitting_meV": 0, "conduction_spin_splitting_coefficient_α_eV_Å": 0}, "ground_state": {"method": "r²SCAN+rVV10", "program": "dft", "energy_above_hull_meV_per_atom": 318, "magnetic_order": "none"}, "notes_on_the_results": {"notes": ["Without the coupling, neither edge is a threefold level that lies clear of the other bands, so no split-off energy is given.", "The remaining notes are on the crystal's structure and ground state.", "Its volume ends 9% smaller than in the measured structure from which it began. The calculation leaves out thermal and zero-point expansion."]}, "run_times": {"this_property": ["r²SCAN single point, 2 runs (48 atoms): 7 s (24 k-points) and 19 s (80 k-points) on 16 vCPUs (Intel Xeon).", "r²SCAN single point with band energies, 3 runs (48 atoms, 24 k-points): from 9 s (bands at 9 k-points) to 27 s (bands at 55 k-points) on 16 vCPUs (Intel Xeon), summing to 50 s.", "r²SCAN+SOC single point with band energies (48 atoms, 24 k-points, with a search for the band edges over many further k-points): 33 s on 16 vCPUs (Intel Xeon).", "Together these used 29 vCPU-minutes."]}}